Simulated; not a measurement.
{"formula": "Sr2Rh3As2", "space_group": "C2/m", "property": "Bader charges", "method": {"name": "r²SCAN, with Bader's analysis of the density", "program": "our DFT code", "known_error": "In our tests on over 100 crystals, our DFT code's and VASP's mean charges of an element differed by 0.01 e in the median, and by about 0.3 e at most, in perchlorates, where our DFT code's match a calculation with all the electrons."}, "notes": ["Sites are numbered by element in the order of the structure's list, and are given only where an element's atoms differ by 0.05 e or more.", "A Bader charge is not an oxidation state: in a salt it's usually smaller, and in an alloy it also counts how the atoms share the space.", "Our own script averages the atoms' charges, and gives any maximum of the density on a bond between two like atoms of a non-metal or metalloid to those atoms.", "Electrons between the atoms, as in an electride, count as an atom's unless the density has a maximum there."], "structure": {"cell": {"a": 11.283, "b": 3.929, "c": 7.25, "beta": 114.84}, "sites": [["Sr", "4i", 0.3762, 0, 0.2387], ["Rh", "2a", 0, 0, 0], ["Rh", "4i", 0.1578, 0, 0.4187], ["As", "4i", 0.3522, 0, 0.7778]], "relaxed_in": "r²SCAN", "starting_structure": "a calculated one from the Alexandria database"}, "values": {"mean_charges_e": {"Sr": 1.35, "Rh": -0.55, "As": -0.53}, "charges_of_unlike_sites_e": {"Rh1": -0.51, "Rh2": -0.56}, "mean_basin_volumes_Å3": {"Sr": 19.0, "Rh": 21.8, "As": 21.1}}, "ground_state": {"method": "r²SCAN", "program": "our DFT code", "energy_above_hull_meV_per_atom": 123, "magnetic_order": "none"}, "run_times": {"this_property": ["Our DFT code, r²SCAN single point with Bader charges (7 atoms, 720 k-points): 20 s on 16 vCPUs (Intel Xeon)."]}}